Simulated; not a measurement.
{"formula": "ZrV2Te6", "space_group": "C2/m", "property": "relaxed structure and formation energy", "method": {"name": "r²SCAN+rVV10", "program": "dft", "known_error": "On layered crystals in our tests, it missed measured formation enthalpies by 0.08 eV per atom and volumes by 1.9% on average. Its competing phases and elements may have used any of our builds. Put on one zero, their energies agreed within 0.13 meV per atom in nine of ten, but about one magnetic run in fifty ended in another state."}, "notes": ["A learned potential took the relaxation's first steps, and DFT finished it. No distortion of lower symmetry was looked for, except any that an order of spins or orbitals brings, so the crystal may be unstable against one.", "The values with spin–orbit coupling rest on a further run, with no atom moved and the spins started along c. All the others leave it out.", "The hull is built from a list of measured and predicted phases of these elements, in the same method. Most of those were relaxed by a learned potential and then loosely by DFT, which in a few left the potential's cell as it was.", "In our tests the cohesive energies of 22 transition metals missed by 0.4 eV per atom on average, and a compound carries its elements' errors in proportion.", "The states at the Fermi level are averaged over about 0.1 eV.", "A label such as Te1 counts that element's sites, in the structure's order.", "The formation energy is relative to ω-Zr (lower in r²SCAN+rVV10 than its usual form), bcc V and trigonal Te.", "Our list of phases has no other structure of this formula, so none was compared.", "r²SCAN+rVV10 can give a metal moments that are too large, or that the real one lacks, and can choose the wrong order."], "caution": "Some of these results are doubtful; see the notes after them.", "values": {"formation_energy_eV_per_atom": -0.626, "energy_above_hull_meV_per_atom": 90, "cohesive_energy_eV_per_atom": 4.06, "band_gap_eV": 0.0, "states_at_fermi_level_per_eV_per_atom": 0.51, "unenhanced_sommerfeld_coefficient_mJ_per_K2_per_mol_of_atoms": 1.2, "density_g_per_cm3": 6.42, "volume_Å3_per_atom": 27.53, "magnetic_order": "ferromagnetic", "kind_of_order_is_decided_in_this_method": false, "net_moment_μB_per_formula_unit": 3.09, "formation_energy_with_spin_orbit_eV_per_atom": -0.627, "band_gap_with_spin_orbit_eV": 0.0, "states_at_fermi_level_with_spin_orbit_per_eV_per_atom": 0.52, "dimensions_of_bonding": 2, "is_polar": false, "nearest_neighbours_Å": {"V–Te": 2.72, "Zr–Te": 2.85}, "neighbours": {"Zr": "6 Te (4 at 2.85 and 2 at 2.89 Å), 4 V at 3.71 Å and 2 Zr at 3.74 Å [ZrTe₆ octahedron, angles 82 to 98°]", "V": "6 Te at 2.72 to 2.77 Å [VTe₆ octahedron, angles 82 to 100°]", "Te1": "2 V at 2.72 Å and 1 Zr at 2.89 Å", "Te2": "3 V (2 at 2.75 and 1 at 2.77 Å)", "Te3": "1 V at 2.74 Å and 2 Zr at 2.85 Å"}, "shortest_distances_of_other_pairs_Å": {"V–V": 3.74}, "lowest_mixture_of_other_formulas": [{"formula": "VTe2", "space_group": "Pa-3", "share_of_atoms": 0.667, "formation_energy_eV_per_atom": -0.547, "structure_is_by_analogy": true}, {"formula": "ZrTe2", "space_group": "P-3m1", "share_of_atoms": 0.333, "formation_energy_eV_per_atom": -1.057, "structure_is_from": "the Materials Project"}], "energy_above_that_mixture_meV_per_atom": 90}, "structure": {"cell": {"a": 14.754, "b": 3.743, "c": 9.378, "beta": 106.87}, "sites": [["Zr", "2a", 0, 0, 0], ["V", "4i", 0.3447, 0, 0.6809], ["Te", "4i", 0.0211, 0, 0.3162], ["Te", "4i", 0.2979, 0, 0.3732], ["Te", "4i", 0.3502, 0, 0.9752]], "relaxed_in": "r²SCAN+rVV10", "before_relaxation": {"source": "a calculated one from the Alexandria database", "space_group": "C2/m", "cell": {"a": 15.098, "b": 3.736, "c": 9.514, "beta": 109.7}, "sites": [["Zr", "2a", 0, 0, 0], ["V", "4i", 0.348, 0, 0.688], ["Te", "4i", 0.0217, 0, 0.3152], ["Te", "4i", 0.295, 0, 0.3787], ["Te", "4i", 0.3493, 0, 0.972]]}}, "notes_on_the_results": {"notes": ["Through its 6 Te, Zr shares edges with 2 Zr and 4 V. Through its 6 Te, V shares edges with 2 Zr and 4 V.", "The strongest bonds, judged by their lengths, form layers, and the shortest contact between those is Te–Te at 3.64 Å.", "The magnetic order is undecided, since the lowest states are too close to rank with confidence."]}, "run_times": {"relaxation_and_ground_state": ["The learned potential PET-OMat, first guess at the structure, which DFT may not use (9 atoms): 10 s on 4 vCPUs (AMD EPYC).", "r²SCAN+rVV10 single point (9 atoms, 36 k-points, spin-polarised): 15 s on 4 vCPUs (AMD EPYC).", "r²SCAN+rVV10 single point, 18 runs (light settings): from 6 s (9 atoms, 225 k-points) to 1.9 min (36 atoms, 72 k-points, spin-polarised) on 16 vCPUs (AMD EPYC), summing to 9.8 min.", "r²SCAN+rVV10 relaxation, 3 runs (spin-polarised): from 44 s (9 atoms, 180 k-points, 8 steps) to 77 s (18 atoms, 216 k-points, 5 steps) on 16 vCPUs (AMD EPYC), summing to 2.8 min.", "r²SCAN+rVV10 single point with band energies (9 atoms, 432 k-points, bands at 282 k-points, spin-polarised): 41 s on 16 vCPUs (AMD EPYC).", "r²SCAN+rVV10 single point with density of states (9 atoms, 96 k-points, 768-point k-mesh for the density of states, spin-polarised): 31 s on 16 vCPUs (AMD EPYC).", "r²SCAN+rVV10+SOC single point with density of states (9 atoms, 96 k-points, 768-point k-mesh for the density of states): 65 s on 16 vCPUs (AMD EPYC).", "Together these used 4.0 vCPU-hours."]}}